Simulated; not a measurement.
{"formula": "Fe3Ni13", "space_group": "P-6m2", "property": "relaxed structure and formation energy", "method": {"name": "r²SCAN", "program": "dft", "known_error": "On magnetic metals in our tests, it missed measured formation enthalpies by 0.08 eV per atom and volumes by 2% on average. Its competing phases and elements may have used one too. Put on one zero, their energies agreed within 0.13 meV per atom in nine of ten, but about one magnetic run in fifty ended in another state."}, "notes": ["A learned potential took the relaxation's first steps, and DFT finished it. No distortion of lower symmetry was looked for, except any that an order of spins or orbitals brings, so the crystal may be unstable against one.", "The hull is built from a list of measured and predicted phases of these elements, in the same method. Most of those were relaxed by a learned potential and then loosely by DFT, which in a few left the potential's cell as it was.", "In our tests the cohesive energies of 22 transition metals missed by 0.4 eV per atom on average, and a compound carries its elements' errors in proportion.", "The states at the Fermi level are averaged over about 0.1 eV.", "A label such as Fe1 counts that element's sites, in the structure's order.", "The formation energy is relative to ferromagnetic bcc Fe and ferromagnetic fcc Ni.", "Our list of phases has no other structure of this formula, so none was compared.", "r²SCAN puts the magnetic metals Cr, Fe and Co too low in energy beside many of their compounds, so one that has been made can seem unstable, most of all where that element is among its competing phases. In our tests, the formation energies of CoSb, Co₂P, Zr₂Co, HfCo₂, FeGe, FeSi and Cr₃Si lay about 0.1 to 0.2 eV per atom above measured ones, but those of Pt's alloys with Cr or Fe (CrPt₃, FePt, FePt₃ and Fe₃Pt) lay about as far below.", "r²SCAN can give a metal moments that are too large, or that the real one lacks, and can choose the wrong order."], "structure": {"cell": {"a": 4.958, "c": 8.091}, "sites": [["Fe", "1a", 0, 0, 0], ["Fe", "2h", "1/3", "2/3", 0.2494], ["Ni", "1f", "2/3", "1/3", 0.5], ["Ni", "3j", 0.5026, 0.4974, 0], ["Ni", "3k", 0.1638, 0.8362, 0.5], ["Ni", "6n", 0.8336, 0.1664, 0.2501]], "relaxed_in": "r²SCAN", "before_relaxation": {"source": "a calculated one from the Alexandria database", "space_group": "P-6m2", "cell": {"a": 5.005, "c": 8.15}, "sites": [["Fe", "1a", 0, 0, 0], ["Fe", "2h", "1/3", "2/3", 0.2495], ["Ni", "1f", "2/3", "1/3", 0.5], ["Ni", "3j", 0.5018, 0.4982, 0], ["Ni", "3k", 0.1646, 0.8354, 0.5], ["Ni", "6n", 0.8334, 0.1666, 0.2494]]}}, "values": {"formation_energy_eV_per_atom": -0.079, "energy_above_hull_meV_per_atom": 20, "cohesive_energy_eV_per_atom": 4.73, "band_gap_eV": 0.0, "states_at_fermi_level_per_eV_per_atom": 0.74, "unenhanced_sommerfeld_coefficient_mJ_per_K2_per_mol_of_atoms": 1.75, "density_g_per_cm3": 8.97, "volume_Å3_per_atom": 10.76, "magnetic_order": "ferromagnetic", "kind_of_order_is_decided_in_this_method": true, "net_moment_μB_per_formula_unit": 18.35, "dimensions_of_bonding": 3, "is_polar": false, "nearest_neighbours_Å": {"Ni–Ni": 2.44, "Fe–Ni": 2.48}, "neighbours": {"Fe1": "12 Ni at 2.48 Å [anticuboctahedron]", "Fe2": "12 Ni (6 at 2.48, 3 at 2.49 and 3 at 2.50 Å) [cuboctahedron]", "Ni1": "12 Ni at 2.48 Å [anticuboctahedron]", "Ni2": "8 Ni (2 at 2.44, 4 at 2.47 and 2 at 2.52 Å) and 4 Fe (2 at 2.48 and 2 at 2.49 Å) [anticuboctahedron]", "Ni3": "10 Ni at 2.44 to 2.52 Å and 2 Fe at 2.50 Å [anticuboctahedron]", "Ni4": "9 Ni (6 at 2.47 and 3 at 2.48 Å) and 3 Fe at 2.48 Å [cuboctahedron]"}, "shortest_distances_of_other_pairs_Å": {"Fe–Fe": 3.5}, "lowest_mixture_of_other_formulas": [{"formula": "FeNi3", "space_group": "Pm-3m", "share_of_atoms": 0.55, "formation_energy_eV_per_atom": -0.13, "structure_is_from": "the Materials Project"}, {"formula": "FeNi8", "space_group": "I4/mmm", "share_of_atoms": 0.45, "formation_energy_eV_per_atom": -0.06, "structure_is_from": "Alexandria"}], "energy_above_that_mixture_meV_per_atom": 20}, "notes_on_the_results": {"notes": ["The relaxed crystal is itself among the listed phases, one from Alexandria."]}, "run_times": {"relaxation_and_ground_state": ["The learned potential PET-OMat, first guess at the structure, which DFT may not use (16 atoms): 11 s on 4 vCPUs (AMD EPYC).", "r²SCAN single point, 10 runs: from 17 s (16 atoms, 320 k-points, light settings) to 7.9 min (32 atoms, 192 k-points, spin-polarised, light settings) on 4 vCPUs, summing to 23 min.", "r²SCAN single point, 4 runs (spin-polarised): from 16 s (16 atoms, 320 k-points, light settings) to 2.7 min (32 atoms, 256 k-points, light settings) on 16 vCPUs, summing to 6.2 min.", "r²SCAN single point, 2 runs (spin-polarised, light settings): 7 s (64 atoms, 80 k-points) and 8 s (32 atoms, 256 k-points) on one H100 GPU.", "r²SCAN relaxation, 3 runs (spin-polarised): from 21 s (16 atoms, 320 k-points, 5 steps) to 2.6 min (32 atoms, 128 k-points, 5 steps) on 16 vCPUs (AMD EPYC), summing to 4.6 min.", "r²SCAN relaxation, 2 runs (spin-polarised): 5 s (32 atoms, 192 k-points, 4 steps) and 6 s (16 atoms, 600 k-points, 5 steps) on one H100 GPU.", "r²SCAN single point, with its SCF unconverged (16 atoms, 320 k-points, spin-polarised, light settings): 20 min on 4 vCPUs (AMD EPYC 7R13).", "r²SCAN single point, with its SCF unconverged (32 atoms, 160 k-points, spin-polarised, light settings): 6.1 min on 16 vCPUs (AMD EPYC).", "r²SCAN single point, 2 runs (spin-polarised, light settings): 45 s (16 atoms, 320 k-points) and 2.6 min (32 atoms, 160 k-points) on one H100 GPU.", "r²SCAN single point with band energies (16 atoms, 600 k-points, bands at 125 k-points, spin-polarised): 60 s on 16 vCPUs (AMD EPYC).", "Together these used 7.7 vCPU-hours and 3.8 min of an H100."]}}